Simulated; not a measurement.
{"formula": "Zr4RhPd3", "space_group": "Pm", "property": "relaxed structure and formation energy", "method": {"name": "r²SCAN", "program": "dft", "known_error": "On alloys and other crystals with few anions or none in our tests, it missed measured formation enthalpies by 0.05 eV per atom and volumes by 1.5% on average. Its competing phases and elements may have used any of our builds. Put on one zero, their energies agreed within 0.13 meV per atom in nine of ten, but about one magnetic run in fifty ended in another state."}, "notes": ["A learned potential took the relaxation's first steps, and DFT finished it. No distortion of lower symmetry was looked for, except any that an order of spins or orbitals brings, so the crystal may be unstable against one.", "The hull is built from a list of measured and predicted phases of these elements, in the same method. Most of those were relaxed by a learned potential and then loosely by DFT, which in a few left the potential's cell as it was.", "In our tests the cohesive energies of 22 transition metals missed by 0.4 eV per atom on average, and a compound carries its elements' errors in proportion.", "The states at the Fermi level are averaged over about 0.1 eV.", "A label such as Zr1 counts that element's sites, in the structure's order.", "The formation energy is relative to ω-Zr (lower in r²SCAN than its usual form), fcc Rh and fcc Pd (ferromagnetic in r²SCAN, unlike the real metal; the moments lower that metal by about 10 meV per Pd atom).", "Our list of phases has no other structure of this formula, so none was compared."], "structure": {"cell": {"a": 5.443, "b": 4.403, "c": 6.267, "beta": 90.54}, "sites": [["Zr", "1a", 0, 0, 0], ["Zr", "1a", 0.2269, 0, 0.5023], ["Zr", "1b", 0.5109, 0.5, 0.1432], ["Zr", "1b", 0.7116, 0.5, 0.6563], ["Rh", "1a", 0.5252, 0, 0.8722], ["Pd", "1a", 0.7101, 0, 0.3739], ["Pd", "1b", 0.0221, 0.5, 0.2853], ["Pd", "1b", 0.2011, 0.5, 0.7785]], "relaxed_in": "r²SCAN", "before_relaxation": {"source": "a guess, made by putting other elements into another crystal's structure, and relaxing or resizing it with learned potentials", "space_group": "Pm", "cell": {"a": 5.34, "b": 4.483, "c": 6.312, "beta": 90.31}, "sites": [["Zr", "1a", 0, 0, 0], ["Zr", "1a", 0.2263, 0, 0.5039], ["Zr", "1b", 0.5071, 0.5, 0.1397], ["Zr", "1b", 0.7138, 0.5, 0.65], ["Rh", "1a", 0.5286, 0, 0.8686], ["Pd", "1a", 0.7079, 0, 0.3694], ["Pd", "1b", 0.0206, 0.5, 0.2886], ["Pd", "1b", 0.2031, 0.5, 0.7776]]}}, "values": {"formation_energy_eV_per_atom": -0.727, "energy_above_hull_meV_per_atom": 1, "cohesive_energy_eV_per_atom": 5.79, "band_gap_eV": 0.0, "states_at_fermi_level_per_eV_per_atom": 0.69, "unenhanced_sommerfeld_coefficient_mJ_per_K2_per_mol_of_atoms": 1.64, "density_g_per_cm3": 8.7, "volume_Å3_per_atom": 18.77, "magnetic_order": "none", "dimensions_of_bonding": 3, "is_polar": true, "nearest_neighbours_Å": {"Zr–Rh": 2.7, "Zr–Pd": 2.76}, "neighbours": {"Zr1": "2 Rh at 2.70 and 2.98 Å, 5 Pd (2 at 2.83 and 3 at 2.84 Å) and 8 Zr at 3.37 to 3.65 Å", "Zr2": "6 Pd at 2.76 to 2.92 Å, 1 Rh at 2.82 Å and 8 Zr at 3.37 to 3.70 Å", "Zr3 and Zr4": "2 Rh at 2.78 Å, 5 Pd at 2.77 to 2.91 Å and 8 Zr at 3.25 to 3.70 Å", "Rh": "7 Zr at 2.70 to 2.98 Å and 4 Pd (2 at 2.88 and 2 at 3.29 Å)", "Pd1": "7 Zr at 2.76 to 2.92 Å, 2 Pd at 2.84 Å and 2 Rh at 3.29 Å", "Pd2": "7 Zr at 2.81 to 2.91 Å and 4 Pd (2 at 2.84, 1 at 3.23 and 1 at 3.33 Å)", "Pd3": "7 Zr at 2.77 to 2.89 Å, 2 Rh at 2.88 Å and 2 Pd at 3.23 and 3.33 Å"}, "lowest_mixture_of_other_formulas": [{"formula": "ZrPd", "space_group": "Cmcm", "share_of_atoms": 0.5, "formation_energy_eV_per_atom": -0.68, "structure_is_from": "the Materials Project"}, {"formula": "Zr2RhPd", "space_group": "Pmc2_1", "share_of_atoms": 0.5, "formation_energy_eV_per_atom": -0.777, "structure_is_by_analogy": true}], "energy_above_that_mixture_meV_per_atom": 1}, "notes_on_the_results": {"notes": ["The relaxed crystal is itself among the listed phases, one built by analogy with a form of RhPd₃Ge₄.", "No lower state came from starting with parallel or opposed spins."]}, "run_times": {"relaxation_and_ground_state": ["The learned potential PET-MAD, first guess at the structure, which DFT may not use (8 atoms): 15 s on 4 vCPUs (AMD EPYC).", "r²SCAN single point, 12 runs (8 atoms): from 17 s (224 k-points, light settings) to 40 s (224 k-points, spin-polarised, light settings) on 4 vCPUs (AMD EPYC), summing to 6.1 min.", "r²SCAN single point (8 atoms, 560 k-points): 13 s on 16 vCPUs (AMD EPYC).", "r²SCAN relaxation (8 atoms, 240 k-points, 7 steps): 16 s on 16 vCPUs (AMD EPYC).", "r²SCAN single point with band energies (8 atoms, 294 k-points, bands at 420 k-points): 18 s on 16 vCPUs (AMD EPYC).", "Together these used 38 vCPU-minutes."]}}